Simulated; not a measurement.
{"formula": "KCu2H3S2O10", "space_group": "C2/m", "property": "effective masses", "method": {"name": "r²SCAN without spin–orbit coupling or phonons, as the bare bands' conductivity masses, averaged over each edge's carriers at 300 K", "program": "The DFT code and BoltzTraP2 26.3.1", "known_error": "We have no test on magnets or on bands as narrow as its electrons' and holes', whose masses depend strongly on the functional, and whose real carriers often hop as small polarons."}, "notes": ["A carrier's mass is the harmonic mean over directions.", "The distance to the next band is the least at one k-point, among the states within 0.1 eV of the edge.", "The moments are held in their order, which a real crystal may have lost at 300 K. Another order, even of nearly the same energy, can halve or double a heavy mass.", "Values are capped at 50 mₑ. A heavier mass is only rough, and the interpolation's noise can make it far too light.", "Coordinates of k are in the reciprocal axes of the conventional cell.", "The remaining notes are on the crystal's structure and ground state.", "r²SCAN can choose the wrong magnetic order, or give one to a crystal that really has none."], "caution": "Some of these results are doubtful; see the notes after them.", "values": {"electron_mass_mₑ": 38, "electron_masses_by_direction_mₑ": {"along b": 16, "at 25° from the normal to the bc plane": "over 50", "at 25° from c": "over 50"}, "electron_density_of_states_mass_mₑ": 25, "effective_density_of_conduction_states_at_300_K_per_cm3": 3.1e+21, "conduction_bottom_at": "near k = (0.15, 0.61, −0.41)", "distance_to_the_next_conduction_band_of_its_spin_eV": 3.49, "hole_mass_mₑ": 8.3, "hole_masses_by_direction_mₑ": {"along b": 5.3, "at 8° from a": 6.3, "at 8° from the normal to the ab plane": "over 50"}, "hole_density_of_states_mass_mₑ": 7.9, "effective_density_of_valence_states_at_300_K_per_cm3": 5.5e+20, "valence_top_at": "zone-boundary point k = (0, 0, 0.5)", "distance_to_the_next_valence_band_of_its_spin_eV": 0.34}, "structure": {"cell": {"a": 8.958, "b": 6.248, "c": 7.71, "beta": 118.23}, "sites": [["K", "2a", 0, 0, 0], ["Cu", "4f", 0.25, 0.25, 0.5], ["H", "2c", 0, 0, 0.5], ["H", "4i", 0.202, 0, 0.7152], ["S", "4i", 0.4211, 0, 0.2115], ["O", "4i", 0.1531, 0, 0.5718], ["O", "4i", 0.3138, 0, 0.9993], ["O", "4i", 0.318, 0, 0.315], ["O", "8j", 0.031, 0.3041, 0.2699]], "relaxed_in": "r²SCAN", "starting_structure": "a calculated one from the Materials Cloud three-dimensional crystals database, as copied in the data set Massive Atomic Diversity"}, "ground_state": {"method": "r²SCAN", "program": "dft", "energy_above_hull_meV_per_atom": 0, "magnetic_order": "antiferromagnetic"}, "notes_on_the_results": {"notes": ["Electrons, whose edge lies at a point near k = (0.15, 0.61, −0.41): 16.2 mₑ along b, 83 at 25° from the normal to the bc plane and 230 at 25° from c, with a harmonic mean of 38.4. Their density-of-states mass, with all bands and valleys, is 25.0 mₑ. At the edge's own wavevector, the next band of its spin lies 5.91 eV higher. Among the states within 0.1 eV of the edge, that vertical distance falls to about 3.49 eV.", "Holes, whose edge lies at the zone-boundary point k = (0, 0, 0.5): 5.30 mₑ along b, 6.35 at 8° from a and 61 at 8° from the normal to the ab plane, with a harmonic mean of 8.28. Their density-of-states mass, with all bands and valleys, is 7.85 mₑ. At the edge's own wavevector, the next band of its spin lies 0.43 eV lower. Among the states within 0.1 eV of the edge, that vertical distance falls to about 0.34 eV.", "The gap of these bands, 1.51 eV, is well under HSE06's, 4.17, but HSE06 can overstate the gaps of such compounds, so either may be the nearer.", "The remaining notes are on the crystal's structure and ground state.", "In rougher runs, whose k-points may differ, another magnetic order has nearly the lowest one's energy, and a gap in r²SCAN that is about 0.3 eV narrower.", "Without a U, the gap in r²SCAN of a compound with moments on an open d shell can be several times too narrow."]}, "run_times": {"this_property": ["r²SCAN single point with band energies, 5 runs (18 atoms, 245 k-points, spin-polarised): from 15 s (bands at 1 k-point) to 44 s (bands at 320 k-points) on 16 vCPUs (AMD EPYC), summing to 2.5 min.", "BoltzTraP2, band interpolation and Boltzmann transport (18 atoms, 6 bands, 351 irreducible k-points): 5 s on 4 vCPUs (Intel Xeon).", "Together these used 41 vCPU-minutes."]}}